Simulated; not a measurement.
{"formula": "FeAl", "space_group": "P4/mmm", "property": "phonon spectrum", "method": {"name": "harmonic phonons by finite displacements in r²SCAN", "program": "The DFT code for the forces and phonopy 4.13 for the interpolation, with our own scripts for the force constants and sums", "known_error": "In our tests on crystals that r²SCAN makes magnetic metals, the highest optical frequency at Γ, without any longitudinal shift, was typically 4% from the measured one and at worst 19% (12 crystals), but it gave a stable ferromagnet (hcp Co) a large imaginary mode in two programs."}, "notes": ["The force constants are from frozen waves at 7 distinct wavevectors, on a superlattice that is at least 8 Å across.", "The electrons are smeared by 0.15 eV, which weakens any anomaly that comes from the Fermi surface.", "On a superlattice under 10 Å across the displacements may be off by 5% or more, since it has few of the long waves on which they rest.", "The sums over the modes are given whether or not the crystal survives to each temperature, and leave out anharmonicity, thermal expansion, the electrons' part and the spins' part.", "The k-points can move a metal's low modes far: in our tests a denser mesh raised one by half in one metal, and made a large imaginary one real in another.", "An instability that the Fermi surface causes between the calculated wavevectors could be missed, as could a weak one to a uniform strain.", "The Debye temperature is that of a Debye spectrum with the same mean frequency, and can lie far from the usual one, which rests on the sound waves.", "The dispersion's lines are in the reciprocal axes of the conventional cell, and run from Γ up to the wave that doubles the primitive cell. A point with * is interpolated, which is least sure for the lowest branches, and can make a real mode imaginary. On a superlattice under 10 Å across, a low mode with * can be off by half or more, as one was in our test of HfVGe.", "The remaining notes are on the crystal's structure and ground state.", "A real form can lie above another if it is made at high pressure or temperature. DFT can also misrank two forms, as r²SCAN puts rutile above anatase, and hcp Co above bcc.", "r²SCAN puts the magnetic metals Cr, Fe and Co too low in energy beside many of their compounds, so one that has been made can seem unstable, most of all where that element is among its competing phases.", "r²SCAN can give a metal moments that are too large, or that the real one lacks, and can choose the wrong order."], "structure": {"cell": {"a": 3.052, "c": 2.711}, "sites": [["Fe", "1a", 0, 0, 0], ["Al", "1d", 0.5, 0.5, 0.5]], "relaxed_in": "r²SCAN", "starting_structure": "a measured one from the Crystallography Open Database"}, "values": {"has_imaginary_modes": false, "highest_frequency_cm-1": 398, "optical_frequencies_at_gamma_cm-1": [310, 342, 342], "frequencies_at_zone_boundary_cm-1": {"R": [48, 214, 263, 294, 348, 398], "M": [104, 104, 202, 272, 365, 365], "A": [111, 242, 242, 303, 303, 394], "Z": [134, 231, 231, 276, 276, 390], "X": [190, 210, 230, 256, 271, 287]}, "dispersion_cm-1": {"(ζ, 0, 0)": {"ζ = 0": [0, 0, 0, 310, 342, 342], "ζ = 1/8*": [61, 68, 72, 305, 337, 337], "ζ = 1/4*": [118, 132, 138, 291, 320, 323], "ζ = 3/8*": [166, 184, 196, 270, 294, 302], "ζ = 1/2": [190, 210, 230, 256, 271, 287]}, "(ζ, ζ, 0)": {"ζ = 0": [0, 0, 0, 310, 342, 342], "ζ = 1/8*": [14, 85, 136, 301, 322, 342], "ζ = 1/4*": [51, 156, 223, 281, 289, 348], "ζ = 3/8*": [88, 160, 195, 270, 340, 359], "ζ = 1/2": [104, 104, 202, 272, 365, 365]}, "(0, 0, ζ)": {"ζ = 0": [0, 0, 0, 310, 342, 342], "ζ = 1/8*": [45, 45, 101, 315, 338, 338], "ζ = 1/4*": [111, 111, 155, 326, 326, 339], "ζ = 3/8*": [149, 185, 185, 302, 302, 374], "ζ = 1/2": [134, 231, 231, 276, 276, 390]}}, "density_of_states": {"bin_width_cm-1": 20, "percent_of_modes": [0, 0, 1, 2, 4, 5, 5, 4, 4, 7, 10, 6, 2, 2, 8, 13, 13, 6, 3, 4]}, "mean_frequency_cm-1": 245, "mean_frequency_by_element_cm-1": {"Fe": 196, "Al": 294}, "debye_temperature_of_the_mean_frequency_K": 471, "widest_gap_cm-1": 0, "zero_point_energy_meV_per_atom": 45.6, "vibrational_free_energy_meV_per_atom": {"50 K": 45, "100 K": 44, "200 K": 32, "298 K": 11, "600 K": -94, "1000 K": -292}, "vibrational_entropy_J_per_K_mol_atoms": {"50 K": 1.4, "100 K": 5.9, "200 K": 16.4, "298 K": 24.6, "600 K": 40.9, "1000 K": 53.4}, "isochoric_heat_capacity_J_per_K_mol_atoms": {"50 K": 3.3, "100 K": 10.6, "200 K": 19.1, "298 K": 22.0, "600 K": 24.1, "1000 K": 24.7}, "isochoric_specific_heat_at_298_K_J_per_g_K": 0.53, "mean_on_site_force_constant_N_per_m": {"Fe": 147, "Al": 147}, "rms_displacement_along_one_axis_at_298_K_Å": {"Fe": 0.088, "Al": 0.087}, "rms_displacement_along_one_axis_at_0_K_Å": {"Fe": 0.044, "Al": 0.05}, "rms_displacement_by_axis_at_298_K_Å": {"Fe": {"c": 0.094, "perpendicular to c": 0.085}, "Al": {"c": 0.066, "perpendicular to c": 0.095}}}, "ground_state": {"method": "r²SCAN", "program": "dft", "energy_above_hull_meV_per_atom": 45, "magnetic_order": "antiferromagnetic"}, "notes_on_the_results": {"notes": ["The zone's boundary is listed only where a wave doubles the cell. The softest mode there has 79% of its kinetic energy on Fe and 21% on Al. Fe moves furthest.", "The spectrum has no gap wider than 6 cm⁻¹.", "The forces are those of its calculated antiferromagnetic order at 0 K.", "The remaining notes are on the crystal's structure and ground state.", "The crystal's relaxation began in space group Pm-3m with 2 atoms in the primitive cell, and didn't keep that symmetry.", "Another structure of this formula, one built by analogy with a form of FeGa, in space group R-3m, lies 34 meV per atom below the crystal."]}, "run_times": {"this_property": ["r²SCAN single point (4 atoms, 4,536 k-points, spin-polarised): 40 s on 4 vCPUs (Intel Xeon).", "r²SCAN single point, 12 runs (spin-polarised): from 42 s (4 atoms, 4,536 k-points) to 12 min (16 atoms, 1,134 k-points) on 16 vCPUs, summing to 42 min.", "phonopy, phonon spectrum and thermal properties from given force constants (2 atoms): 2 s on 4 vCPUs (AMD EPYC).", "phonopy, phonon density of states from given force constants (2 atoms): 1 s on 4 vCPUs (AMD EPYC).", "phonopy, phonon dispersion from given force constants (2 atoms): 1 s on 4 vCPUs (AMD EPYC).", "Together these used 11 vCPU-hours."]}}